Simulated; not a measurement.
{"formula": "TiVFeRu", "space_group": "P4mm", "property": "relaxed structure and formation energy", "method": {"name": "r²SCAN", "program": "dft", "known_error": "On magnetic metals in our tests, it missed measured formation enthalpies by 0.08 eV per atom and volumes by 2% on average. Its competing phases and elements may have used any of our builds. Put on one zero, their energies agreed within 0.13 meV per atom in nine of ten, but about one magnetic run in fifty ended in another state."}, "notes": ["A learned potential took the relaxation's first steps, and DFT finished it. No distortion of lower symmetry was looked for, except any that an order of spins or orbitals brings, so the crystal may be unstable against one.", "The hull is built from a list of measured and predicted phases of these elements, in the same method. Most of those were relaxed by a learned potential and then loosely by DFT, which in a few left the potential's cell as it was.", "In our tests the cohesive energies of 22 transition metals missed by 0.4 eV per atom on average, and a compound carries its elements' errors in proportion.", "The states at the Fermi level are averaged over about 0.1 eV.", "Our list of phases has no other structure of this formula, so none was compared.", "r²SCAN puts the magnetic metals Cr, Fe and Co too low in energy beside many of their compounds, so one that has been made can seem unstable, most of all where that element is among its competing phases. In our tests, the formation energies of CoSb, Co₂P, Zr₂Co, HfCo₂, FeGe, FeSi and Cr₃Si lay about 0.1 to 0.2 eV per atom above measured ones, but those of Pt's alloys with Cr or Fe (CrPt₃, FePt, FePt₃ and Fe₃Pt) lay about as far below.", "r²SCAN can give a metal moments that are too large, or that the real one lacks, and can choose the wrong order."], "values": {"formation_energy_eV_per_atom": -0.35, "energy_above_hull_meV_per_atom": 124, "cohesive_energy_eV_per_atom": 5.43, "band_gap_eV": 0.0, "states_at_fermi_level_per_eV_per_atom": 0.68, "unenhanced_sommerfeld_coefficient_mJ_per_K2_per_mol_of_atoms": 1.6, "density_g_per_cm3": 7.95, "volume_Å3_per_atom": 13.36, "magnetic_order": "ferrimagnetic", "kind_of_order_is_decided_in_this_method": true, "net_moment_μB_per_formula_unit": 0.79, "dimensions_of_bonding": 3, "is_polar": true, "nearest_neighbours_Å": {"V–Fe": 2.53, "V–Ru": 2.59, "Ti–Fe": 2.6}, "neighbours": {"Ti": "4 Fe at 2.60 Å, 4 Ru at 2.64 Å, 2 V at 2.90 and 3.07 Å and 4 Ti at 2.99 Å", "V": "4 Fe at 2.53 Å, 4 Ru at 2.59 Å, 2 Ti at 2.90 and 3.07 Å and 4 V at 2.99 Å", "Fe": "4 V at 2.53 Å, 4 Ti at 2.60 Å, 1 Ru at 2.88 Å and 4 Fe at 2.99 Å", "Ru": "4 V at 2.59 Å, 4 Ti at 2.64 Å, 1 Fe at 2.88 Å and 4 Ru at 2.99 Å"}, "lowest_mixture_of_other_formulas": [{"formula": "TiRu", "space_group": "Pm-3m", "share_of_atoms": 0.5, "formation_energy_eV_per_atom": -0.839, "structure_is_from": "the Materials Project"}, {"formula": "VFe2", "space_group": "I4/mmm", "share_of_atoms": 0.3, "formation_energy_eV_per_atom": -0.127, "structure_is_by_analogy": true}, {"formula": "V3Fe", "space_group": "P4/mmm", "share_of_atoms": 0.2, "formation_energy_eV_per_atom": -0.085, "structure_is_by_analogy": true}], "energy_above_that_mixture_meV_per_atom": 124}, "structure": {"cell": {"a": 2.992, "c": 5.971}, "sites": [["Ti", "1a", 0, 0, 0], ["V", "1a", 0, 0, 0.4851], ["Fe", "1b", 0.5, 0.5, 0.254], ["Ru", "1b", 0.5, 0.5, 0.7363]], "relaxed_in": "r²SCAN", "before_relaxation": {"source": "a calculated one from the Alexandria database", "space_group": "P4mm", "cell": {"a": 2.993, "c": 5.954}, "sites": [["Ti", "1a", 0, 0, 0], ["V", "1a", 0, 0, 0.4795], ["Fe", "1b", 0.5, 0.5, 0.2472], ["Ru", "1b", 0.5, 0.5, 0.733]]}}, "notes_on_the_results": {"notes": ["The formation energy is relative to ω-Ti (lower in r²SCAN than its usual form), bcc V, ferromagnetic bcc Fe and hcp Ru."]}, "run_times": {"relaxation_and_ground_state": ["The learned potential PET-OMat, first guess at the structure, which DFT may not use (4 atoms): 8 s on 4 vCPUs (Intel Xeon).", "r²SCAN single point, 3 runs (4 atoms, spin-polarised): from 21 s (192 k-points) to 46 s (512 k-points, light settings) on 4 vCPUs (Intel Xeon), summing to 94 s.", "r²SCAN relaxation (4 atoms, 810 k-points, spin-polarised, 7 steps): 32 s on 4 vCPUs (Intel Xeon).", "r²SCAN relaxation, 4 runs (spin-polarised): from 11 s (8 atoms, 324 k-points, 6 steps) to 26 s (4 atoms, 3,872 k-points, 6 steps) on 16 vCPUs (AMD EPYC), summing to 77 s.", "r²SCAN single point, 11 runs (light settings): from 12 s (4 atoms, 576 k-points) to 43 s (8 atoms, 288 k-points, spin-polarised) on 4 vCPUs (Intel Xeon), summing to 5.1 min.", "r²SCAN single point, 3 runs (spin-polarised): from 8 s (16 atoms, 144 k-points, light settings) to 52 s (16 atoms, 968 k-points) on 16 vCPUs, summing to 83 s.", "r²SCAN single point with band energies (4 atoms, 3,872 k-points, bands at 364 k-points, spin-polarised): 16 s on 16 vCPUs (AMD EPYC).", "Together these used 76 vCPU-minutes."]}}